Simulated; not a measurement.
{"formula": "H3PO4", "space_group": "P2_1/c", "property": "lattice thermal conductivity", "of": {"temperature_K": 300}, "method": {"name": "the phonons' Boltzmann equation with three-phonon, four-phonon and isotope scattering, and wave-like tunnelling between branches, on forces from r²SCAN+rVV10", "program": "The DFT code, phono3py 4.13 and FourPhonon 1.3, with our own scripts for the force constants", "known_error": "In our tests near 300 K, some in PBEsol, crystals that were too anharmonic for this method or had imaginary modes came out at 0.3 to 4 times the measured value."}, "notes": ["The crystal is taken as perfectly ordered, and any mixing of its elements on one kind of site, as in a solid solution, would usually lower the conductivity, and greatly if their masses differ widely.", "An element's sites are numbered in the order in which the structure lists them.", "Wavevectors q are in the reciprocal axes of the conventional cell.", "The remaining notes are on the crystal's structure and ground state.", "In a crystal of molecules, the gap in r²SCAN+rVV10 was typically 35 to 45% narrower than by G₀W₀ in our tests."], "caution": "Some of these results are doubtful; see the notes after them.", "structure": {"cell": {"a": 5.626, "b": 4.752, "c": 11.34, "beta": 94.64}, "sites": [["H", "4e", 0.0297, 0.1471, 0.3235], ["H", "4e", 0.226, 0.0607, 0.962], ["H", "4e", 0.355, 0.0174, 0.6731], ["P", "4e", 0.2936, 0.6857, 0.8628], ["O", "4e", 0.1841, 0.113, 0.3747], ["O", "4e", 0.2098, 0.6799, 0.2467], ["O", "4e", 0.2231, 0.6442, 0.4722], ["O", "4e", 0.4321, 0.155, 0.6196]], "relaxed_in": "r²SCAN+rVV10", "starting_structure": "a calculated one from the Materials Project"}, "values": {"conductivity_W_per_m_K": null}, "ground_state": {"method": "r²SCAN+rVV10", "program": "dft", "energy_above_hull_meV_per_atom": 0, "magnetic_order": "none"}, "notes_on_the_results": {"notes": ["The conductivity isn't settled, since the calculation gives its phonons a mean width of 16.5% of their frequencies, counting none as over 100%, which is too wide for the method, whose limit is 8%. That width may be the method's error, since the crystal has stiff bonds, with phonons up to 3524 cm⁻¹, and where such bonds swing, as in a molecular ion, this method can overstate four-phonon scattering. Without four-phonon scattering, whose calculated rates are unsure once they are so high, the mean width would be 3.4%. The fitted force constants give no imaginary phonon.", "Much of the heat would pass by tunnelling between modes, which this method overestimates in a crystal of weakly bound layers, chains or molecules. The solution itself came to 1.30 W/(m K), as a mean over directions. That and the figures below may be far off, and count as no values. In our tests, crystals that were too anharmonic mostly came out at 0.4 to 0.9 times their measured conductivities, but CuI at 4 times. The force constants were fitted to the forces in 70 randomly displaced supercells, with Born charges found by perturbation theory with r²SCAN.", "By direction, the solution came to 1.17 W/(m K) along a, 1.60 along b and 1.10 along c, and its principal values are 0.97, 1.33 and 1.60. The lowest lies 36° from c. The lowest isn't settled, since much of it is tunnelling between modes, which this method overestimates across weakly bound layers or chains. The middle principal value, 1.33, may be too high, since 57% of it is tunnelling between modes, which this method overestimates across weakly bound chains or molecules.", "The heat capacity is 2.08 MJ/(m³ K). In displacements as large as classical thermal motion's, the cubic forces are 16% of the harmonic ones. The strongest bonds set that figure, which says little of a loosely held atom. Over all the modes, most of which carry little heat, the phonons' widths are on average 16.5% of their frequencies, and would be 3.4% without four-phonon scattering. Four-phonon collisions make 50% of the scattering of those that carry the heat.", "Half of the heat is carried by phonons below 44 cm⁻¹, and nine tenths below 166, in a spectrum that reaches 3524 and whose widest gap runs from 1301 to 2651. Half is carried by free paths of over 4.9 nm, in modes that hold 0.86% of the heat capacity. Half is carried by phonons that are faster than 2.3 km/s, and half by those that live longer than 2.1 ps. These medians follow whichever modes still carry the heat, so more scattering can raise them.", "By frequency, in steps of 25 cm⁻¹ from zero, the shares of the heat are 8, 45, 23, 7, 4, 2, 3, 2, 1 and 1%, with 5% above 250. By branch, counted from the lowest at each wavevector, the first 6 carry 20, 19, 26, 6, 4 and 3%, and the other 90 together 22%.", "These are the 8 modes with the largest shares of the heat on this mesh of 147 wavevectors, each with its number of equivalent wavevectors, its frequency, speed and lifetime, and their joint share: branch 3 at q = (0, 0, 1/3), ×2, 38 cm⁻¹, 3.9 km/s, 8.0 ps, 9.9%; branch 3 at q = (1/7, 0, 0), ×2, 33 cm⁻¹, 4.0 km/s, 5.2 ps, 5.2%; branch 3 at q = (0, 1/7, 0), ×2, 54 cm⁻¹, 4.6 km/s, 2.1 ps, 3.4%; branch 2 at q = (0, 1/7, 0), ×2, 28 cm⁻¹, 2.7 km/s, 6.2 ps, 3.4%; branch 2 at q = (0, 1/7, 1/3), ×4, 40 cm⁻¹, 2.6 km/s, 3.3 ps, 3.0%; branch 2 at q = (1/7, 1/7, 0), ×4, 36 cm⁻¹, 2.6 km/s, 3.1 ps, 2.6%; branch 1 at q = (0, 0, 1/3), ×2, 25 cm⁻¹, 2.6 km/s, 4.3 ps, 2.3%; branch 1 at q = (1/7, 0, 0), ×2, 18 cm⁻¹, 2.4 km/s, 6.0 ps, 2.1%. The modes nearest Γ also stand for the longer waves that the mesh misses, so their shares, and those of the lowest frequencies, depend on the mesh. The four-phonon rates are sampled at random, so the lifetime and share of a mode that is scattered mostly that way can be far off.", "It would be 57% higher without four-phonon scattering, the same with one isotope of each element, and the same by relaxation times. Tunnelling between modes gives 63% of it, or 0.82 W/(m K), which is left out of the shares of the heat above. Our own correction for the longest sound waves, which phono3py's mesh samples poorly, gives 8% of the conductivity. In grains of 100 nm, whose walls scatter every phonon, it is 1.26 W/(m K), or 97% as much. That includes 0.82 W/(m K) of tunnelling, which was calculated again with the walls' scattering added to the modes' widths. Of the heat in those grains, tunnelling aside, half is carried below 51 cm⁻¹ and nine tenths below 171, and the lowest three branches carry 62%. Tunnelling isn't calculated again for the mean values without four-phonon scattering and with one isotope of each element, but is held at 0.82 W/(m K).", "By the fitted force constants, the lowest optical mode at Γ is 59 cm⁻¹, moving the atoms mostly along b, with 67% of its kinetic energy on O (27% on O2 and 17% on O1) and 30% on P; and the lowest mode of the waves that double the cell, at q = (0, 0, 1/2), is 35 cm⁻¹, with 66% of its kinetic energy on O (21% on O1 and 18% on O2) and 30% on P. Under 40 cm⁻¹ the fit can be off by tens of cm⁻¹, and can hide a weak instability. A mode can be low because its atoms are heavy, so these shares needn't show which atom is held most loosely.", "At 300 K its phonons are strongly damped. Heat then also shifts their frequencies, which is left out, and can change the value by a third or more. The widths and the four-phonon share may be too high, and the conductivity too low, since the crystal has stiff bonds, with phonons up to 3524 cm⁻¹, and where such bonds swing, as in a molecular ion, this method can overstate four-phonon scattering. Hydrogen's zero-point motion is large, and its effect on the force constants is left out. In our test, r²SCAN gave LiH 1.5 times its measured conductivity, and NaH 3 times a pressed pellet's.", "A separate calculation of its harmonic spectrum, by frozen waves, found no imaginary mode at its own wavevectors."]}, "run_times": {"this_property": ["Drawing of randomly displaced supercells: 3 s on 4 vCPUs (AMD EPYC).", "r²SCAN+rVV10 single point, 74 runs: from 5 s (96 atoms, 3 k-points) to 34 s (160 atoms, 3 k-points) on 16 vCPUs, summing to 12 min.", "r²SCAN DFPT permittivity and Born charges with their ground state (32 atoms, 32 k-points, further k-points of its own for the field's response): 12 s on 16 vCPUs (Intel Xeon).", "phono3py and FourPhonon, phonon Boltzmann transport with three-phonon scattering and randomly sampled four-phonon processes, after a fit of force constants to given forces (32 atoms, 147 three-phonon q-points): 12 min on 16 vCPUs (AMD EPYC).", "Together these used 6.4 vCPU-hours."]}}